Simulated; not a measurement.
{"material": "amorphous Zr₃₁Cu₂₇Mo₂₆N₁₆", "family": "amorphous metals", "design": {"base": "Zr", "second": "Cu", "second_percent": 27, "third": "N", "third_percent": 16, "fourth": "Mo", "fourth_percent": 26}, "nominal_atomic_percent": {"Cu": 27.0, "Mo": 26.0, "N": 16.0, "Zr": 31.0}, "method": "The learned potential PET-MAD-S 1.6 cooled 6 melts of about 100 atoms (starting temperature 3200 to 3800 K) at 70 to 83 K/ps, with its pressure corrected to DFT's, to 45% of their starting temperature, and then to 300 K in a few ps. r²SCAN then relaxed each glass's atoms and volume at 0 K. Where there is nitrogen, springs keep its atoms from pairing while a cell is hot, so a real melt might lose that nitrogen as gas. So fast a quench leaves more disorder than a real glass has, and the composition may really crystallise or unmix. VASP then calculated the cells in r²SCAN at one k-point, without spin. A cell counts as relaxed if no force is over 0.15 eV/Å. For the moduli, our DFT code relaxed the atoms of each cell further, to a tolerance of 0.01 eV/Å, in r²SCAN at one k-point, at VASP's volume and with spin treated as in VASP. In the cells that gave moduli, atoms moved by up to 1.17 Å, so some of the moduli are of a slightly different structure from the other values'. Our DFT code then relaxed the atoms again under each of six strains, at ±1%. A cell gives no moduli if an atom then moves by over 0.15 Å. The cells that stay elastic may be stiffer than the others. One k-point is coarse for a metal, so a finer mesh could move the moduli either way. The moduli are Voigt's averages, an upper bound. Neighbours are counted within the mean of their solid-angle shells (but within 0.4 Å of the sum of their covalent radii for a pair with N), and their means are over the atoms. The mean bond length averages each kind of bond's median. In the list of neighbours alone, the pairs of Zr with any metal are instead counted up to the first minimum in each pair's radial distribution function, pooled over our metallic glasses: 3.82 Å for Cu–Zr, 4.04 Å for Mo–Zr and 4.18 Å for Zr–Zr. Those minima are broad, and cutoffs that were 0.1 Å shorter would lower the count around Zr by 2%. The longest of those pairs needn't touch. Of the pairs that lie beyond the solid-angle shells, 39% are of two metal atoms that are bonded to the same N atom, and so are second neighbours, as in a nitride. The solid-angle shells leave out a large atom's furthest neighbours, so the mean coordination number is under this list's average of 12.4, and the mean bond length is shorter than it would be over this list's pairs. Counts up to those minima weren't in the check against measurements. The formation energy is from the elements' crystals and molecules, whose runs had their own cutoff and k-meshes, with no correction.", "check_against_measurements": {"summary": "Against measurements on amorphous metals, this method's mean error, and its root-mean-square error in a change, were: density 3% high and 9% (31 cases); Young's modulus 9% low and 17% (58 cases, and 2 with no value). Over amorphous materials of all sorts, they were 1% high and 2% for 50 bond lengths, and 1% high and 13% for 53 coordination numbers. No formation energy or thermal conductivity was compared. Magnetisations were compared almost only for alloys rich in Fe, Co and Ni. The spins start parallel, so a dilute alloy can keep a moment here and really be no ferromagnet, as Co₄₅Y₅₅ did, with 0.12 T. Moduli for which DFT relaxed the atoms under strain, as here, weren't compared with measurements. In those that were, a learned potential proposed how the atoms shift, which relaxes them less fully, and so gives stiffer values. So this record's method is probably further below measured moduli, on average, than that comparison shows.", "properties": {"density": {"bar": "missed, with an error in a change of 9%, against a bar of 5.5% and 80% for predicting no change", "least_change_taken_as_resolved": "10%"}, "Young's modulus": {"bar": "unchecked", "least_change_taken_as_resolved": "22%"}}}, "density_g_per_cm3": {"mean": 7.876, "standard_error": 0.012, "cells": 6}, "youngs_modulus_gpa": {"mean": 106.941, "standard_error": 3.563, "cells": 4}, "mean_coordination": {"mean": 11.043, "standard_error": 0.045, "cells": 6}, "mean_bond_length_angstrom": {"mean": 2.79, "standard_error": 0.006, "cells": 6}, "formation_energy_ev_per_atom": {"mean": -0.324, "standard_error": 0.007, "cells": 6}, "reuss_lower_bound_on_youngs_modulus_gpa": 100.96, "neighbours": {"Cu": {"Cu": {"number": 3.531, "median_distance_angstrom": 2.519}, "Mo": {"number": 2.87, "median_distance_angstrom": 2.755}, "N": {"number": 0.093, "median_distance_angstrom": 2.033}, "Zr": {"number": 4.543, "median_distance_angstrom": 2.9}}, "Mo": {"Cu": {"number": 2.981, "median_distance_angstrom": 2.755}, "Mo": {"number": 3.885, "median_distance_angstrom": 2.768}, "N": {"number": 0.801, "median_distance_angstrom": 2.14}, "Zr": {"number": 5.404, "median_distance_angstrom": 3.119}}, "N": {"Cu": {"number": 0.156, "median_distance_angstrom": 2.033}, "Mo": {"number": 1.302, "median_distance_angstrom": 2.14}, "Zr": {"number": 4.021, "median_distance_angstrom": 2.243}}, "Zr": {"Cu": {"number": 3.957, "median_distance_angstrom": 2.9}, "Mo": {"number": 4.532, "median_distance_angstrom": 3.119}, "N": {"number": 2.075, "median_distance_angstrom": 2.243}, "Zr": {"number": 6.0, "median_distance_angstrom": 3.342}}}, "notes_on_the_results": {"remarks": ["Cell 2 gave no elastic constants. An atom moved by over 0.15 Å under a strain of 1%, which doesn't count as elastic.", "Cell 6 gave no elastic constants. An atom moved by over 0.15 Å under a strain of 1%, which doesn't count as elastic."]}, "run_times": ["tight r²SCAN relaxation in our DFT code, 6 runs (97 to 103 atoms): 41 to 129 s each on 16 vCPUs (AMD EPYC, Intel Xeon).", "r²SCAN relaxations in our DFT code at a strain of each sign, 27 runs (97 to 103 atoms): 65 to 239 s each on 16 vCPUs (AMD EPYC, Intel Xeon)."]}